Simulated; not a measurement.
{"formula": "CaPdAu2Ga4", "space_group": "R-3m", "property": "Bader charges", "method": {"name": "r²SCAN, with Bader's analysis of the density", "program": "our DFT code", "known_error": "In our tests on over 100 crystals, our DFT code's and VASP's mean charges of an element differed by 0.01 e in the median, and by about 0.3 e at most, in perchlorates, where our DFT code's match a calculation with all the electrons."}, "notes": ["Sites are numbered by element in the order of the structure's list, and are given only where an element's atoms differ by 0.05 e or more.", "A Bader charge is not an oxidation state: in a salt it's usually smaller, and in an alloy it also counts how the atoms share the space.", "Our own script averages the atoms' charges, and gives any maximum of the density on a bond between two like atoms of a non-metal or metalloid to those atoms.", "Electrons between the atoms, as in an electride, count as an atom's unless the density has a maximum there.", "The values leave out spin–orbit coupling."], "values": {"mean_charges_e": {"Ca": 1.46, "Pd": -0.82, "Au": -1.06, "Ga": 0.37}, "charges_of_unlike_sites_e": {"Ga1": 0.41, "Ga2": 0.32}, "mean_basin_volumes_Å3": {"Ca": 14.0, "Pd": 19.8, "Au": 28.1, "Ga": 16.4}}, "structure": {"cell": {"a": 4.342, "c": 28.558}, "sites": [["Ca", "3a", 0, 0, 0], ["Pd", "3b", 0, 0, 0.5], ["Au", "6c", 0, 0, 0.2662], ["Ga", "6c", 0, 0, 0.1375], ["Ga", "6c", 0, 0, 0.4101]], "relaxed_in": "r²SCAN", "starting_structure": "a calculated one from the Alexandria database"}, "ground_state": {"method": "r²SCAN", "program": "our DFT code", "energy_above_hull_meV_per_atom": 130, "magnetic_order": "none"}, "run_times": {"this_property": ["Our DFT code, r²SCAN single point with Bader charges (8 atoms, 722 k-points): 33 s on 4 vCPUs (Intel Xeon)."]}}